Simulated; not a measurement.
{"subject": "A step of wet etching: the Si–N bond of Si(NHSiH₃)₂F–NHSiH₃, attacked in water by water, with 3 further water molecules", "context": "The cluster is a free molecule that stands for one site of silicon nitride, with no lattice to hold it. The etchant is met in rinses and every aqueous bath. Clusters and etchants are crossed systematically, so this needn't be a workable etch, and one step's rate isn't a film's etch rate.", "cluster_smiles": "F[Si:1](N[SiH3])(N[SiH3])[NH:2][SiH3]", "etchant_smiles": "[OH2:3]", "numbered_atoms": "1 is the centre, 2 leaves it, and 3 or an atom like it attacks. Protons on N, O, S and halogens are free to move, so the names are of the starting forms.", "total_charge": 0, "method": {"search": "A learned potential (OrbMol-v2), with a correction for the solvent that we fitted to DFT, searched at random for the complexes, intermediates and saddles, with protons passing directly or by way of the other molecules. It kept only paths on which the named etchant breaks the named bond, though a water may bind the centre too, and which leave the cluster's other bonds whole. So an attack by another of the molecules, on another bond or on a capping group may be faster. Most of that search ran on a quicker network that we taught to copy the potential, which then refined the lowest. All structures are closed shells, so no path by way of radicals, or of the solid's own electrons and holes, was searched.", "structures_and_vibrations": "B3LYP-D4 in PySCF, in a C-PCM continuum of water with SMD's radii (but at least 2 Å for metals), then converged the lowest candidates, followed each saddle downhill to both its ends by relaxations in short steps, and gave the vibrations, by differences of its forces. Its basis is def2-SVP on H to F, and def2-TZVP on heavier atoms without the main groups' f functions, with diffuse functions on N, chalcogens and halogens. Every structure, vibration and energy here is from DFT or beyond. ", "energies": "Final energies are single points by PySCF, in the def2-TZVPD basis with density fitting, in SMD's continuum of water at 25 °C, with SMD18's radii for Br and I and at least 2 Å for each metal. Elements past Kr have def2's scalar-relativistic core potentials, and there is no other relativity, no spin–orbit coupling and no counterpoise correction. The second continuum is C-PCM, with 1.2 times the van der Waals radii (1.32 Å for H, and at least 2.4 Å for metals) and no surface tensions. The values in a vacuum are on the same structures. There most ions with two or more negative charges don't bind their last electrons, which only the basis holds in. CCSD(T) is a composite estimate of its basis limit in a vacuum, with ωB97M-V's solvation energy added: Hartree–Fock in quadruple zeta, MP2's correlation extrapolated from triple and quadruple zeta (both by PySCF), and Psi4's DLPNO-CCSD(T) less its local MP2 in triple zeta, with its normal cut-offs, but for a tight one on pairs and looser ones on triples. The bases are jun-cc-pV(n+d)Z for H, B to F and Al to Cl, cc-pwCVnZ for the d block, and aug-cc-pwCVnZ less its highest diffuse shell for the heavier p block, with core potentials from Cu on. The d block's outer cores and the heavier p block's d shells are correlated, and other cores are frozen. On 14 small reactions of ours, the local approximation was 0.014 eV (0.6% of their mean size) from canonical CCSD(T) on average, and at most 0.04 eV (3%), and bound every complex a little too weakly.", "charges_and_bond_orders": "Charges, Wiberg's bond orders (both in intrinsic atomic orbitals) and frontier levels are ωB97M-V's in SMD. Atoms are numbered by their lines in that point's own structure, and angles are in degrees.", "free_energies": "A free energy adds to each method's energy the zero-point and thermal terms of a rigid rotor and harmonic oscillator, with Grimme's free-rotor entropy for soft modes, at 1 mol/L. Each state is the lowest arrangement that was found for it, with no symmetry number or entropy of conformers, so values are for one bond. Changes of conformer and of hydrogen bonds, the moves of protons away from an intermediate's centre or within the reactants' and products' complexes, and a metal's uptake of water are all taken to be fast.", "barriers_and_rates": "The barrier is the largest rise in free energy along the path, from the separate reactants, their complex, or any intermediate that is reached before that rise's top. B3LYP-D4, with estimated thermal terms, judges which minima off the path are so reached. But where such a minimum seemed deep enough to raise the barrier, and its way in lay within about 30 kJ/mol of that top, ωB97M-V at 25 °C settles it for all methods. Every method's barrier is along the path that is lowest by ωB97M-V, which needn't be its own lowest. Rates are Eyring's, with no tunnelling or recrossing. The continuum is that of pure water at 25 °C at every temperature, which is a rough stand-in for a hot or concentrated bath, and its own entropy is counted in the energy. Bringing molecules together costs a gas's entropy here, so a barrier from the separate reactants probably grows too fast with temperature, by roughly 15 kJ/mol in 100 K, and these rates give no reliable activation energy."}, "known_errors": "These calculations missed their check against measurements, in every method. On 31 measured rates of molecules in water, ωB97M-V's barriers are 13 kJ/mol (17%) off on average, which is over a hundredfold in rate. It orders 49 of 53 clearly different pairs of molecules' rates rightly, but its differences are about as far off as the measured ones are large. Against 19 etch rates of Si, Ge and their compounds, each taken as one site's barrier, it's 27 kJ/mol (30%) off, and orders only 16 of 21 clear pairs rightly, so it doesn't predict selectivities. Its 22 activation energies are 30 kJ/mol (51%) too low on average. No molecule tested an oxidation, fluoride's attack on Si, or any bond of Si or Ge but Si–O, and nothing tested HfO₂, ZrO₂, a low-k film or any III–V compound but AlN. For Si–N bonds, ωB97M-V's barriers are 38 kJ/mol (40%) too low on average against six etch rates of silicon nitride, and they wrongly make it faster than silica in dilute HF. In our own tests, three new searches in place of the one, with an earlier and less thorough way of following them up, moved 102 barriers by 4 kJ/mol (6%) on average, 13 of them by over 10, and by at most 26. Converging and vibrating the structures again in a triple-zeta basis on every atom moved 21 smaller cases' barriers by 1.2 kJ/mol (1.4%) on average, and by at most 4. The forces leave out the grid's response. Adding it, on a finer grid, moved 34 structures' free energies by 0.3 kJ/mol on average (0.4% of a typical barrier), and by at most 3.", "separate_reactants": {"about": "The zero of every level is the cluster alone at 1 mol/L, and the etchant together with its waters at 13.8 mol/L, which is pure water's 55.3 shared among such clusters, each in the continuum.", "cluster": {"centre": "Si2", "centre's_charge": 1.86, "centre's_neighbours": [{"atoms": "Si2–N7", "group": "NH(Si), which leaves", "length_ang": 1.703, "bond_order": 0.79, "charge": -1.2, "hydrogen_bonds_accepted": 0}, {"atoms": "Si2–F1", "group": "F", "length_ang": 1.627, "bond_order": 0.61, "charge": -0.59, "hydrogen_bonds_accepted": 0, "angle_from_the_leaving_atom": 109}, {"atoms": "Si2–N3", "group": "NH(Si)", "length_ang": 1.703, "bond_order": 0.79, "charge": -1.2, "hydrogen_bonds_accepted": 0, "angle_from_the_leaving_atom": 111}, {"atoms": "Si2–N5", "group": "NH(Si)", "length_ang": 1.704, "bond_order": 0.79, "charge": -1.2, "hydrogen_bonds_accepted": 0, "angle_from_the_leaving_atom": 110}], "highest_filled_eV": -10.02, "lowest_empty_eV": 0.86}, "etchant_with_its_waters": {"molecules": "4 H₂O", "highest_filled_eV": -11.552}}, "mechanism": "associative: the centre takes a new group, and the bond breaks afterwards", "lowest_path_found": [{"point": "the reactants' complex", "molecules": "Si₄H₁₂N₃F + 4 H₂O", "free_energy_at_25_C_kJ_per_mol": {"ωB97M-V": 22.2, "PBE0-D3(BJ)": 20.1, "r²SCAN-D4": 18.0, "LC-ωPBE-D3(BJ)": 26.0, "CCSD(T)": 24.8, "ωB97M-V in C-PCM": 25.9}, "energy_without_thermal_terms_by_ωB97M-V_kJ_per_mol": -26.5, "centre": "Si2", "centre's_charge": 1.84, "centre's_neighbours": [{"atoms": "Si2–N7", "group": "NH(Si), which leaves", "length_ang": 1.714, "bond_order": 0.79, "charge": -1.18, "hydrogen_bonds_accepted": 1}, {"atoms": "Si2–F1", "group": "F", "length_ang": 1.631, "bond_order": 0.6, "charge": -0.59, "hydrogen_bonds_accepted": 0, "angle_from_the_leaving_atom": 111}, {"atoms": "Si2–N3", "group": "NH(Si)", "length_ang": 1.701, "bond_order": 0.81, "charge": -1.19, "hydrogen_bonds_accepted": 0, "angle_from_the_leaving_atom": 110}, {"atoms": "Si2–N5", "group": "NH(Si)", "length_ang": 1.704, "bond_order": 0.77, "charge": -1.21, "hydrogen_bonds_accepted": 0, "angle_from_the_leaving_atom": 109}]}, {"point": "saddle 1", "what": "Between the two ends of its descents, Si2–O9 forms.", "unstable_mode_per_cm": "38i", "that_mode_mostly_changes": ["Si2–O9"], "free_energy_at_25_C_kJ_per_mol": {"ωB97M-V": 41.8, "PBE0-D3(BJ)": 45.1, "r²SCAN-D4": 39.1, "LC-ωPBE-D3(BJ)": 46.3, "CCSD(T)": 46.6, "ωB97M-V in C-PCM": 45.5}, "energy_without_thermal_terms_by_ωB97M-V_kJ_per_mol": -3.1, "centre": "Si2", "centre's_charge": 1.83, "centre's_neighbours": [{"atoms": "Si2–N7", "group": "NH(Si), which leaves", "length_ang": 1.708, "bond_order": 0.79, "charge": -1.19, "hydrogen_bonds_accepted": 0}, {"atoms": "Si2–F1", "group": "F", "length_ang": 1.648, "bond_order": 0.56, "charge": -0.59, "hydrogen_bonds_accepted": 0, "angle_from_the_leaving_atom": 100}, {"atoms": "Si2–N3", "group": "NH(Si)", "length_ang": 1.731, "bond_order": 0.74, "charge": -1.18, "hydrogen_bonds_accepted": 1, "angle_from_the_leaving_atom": 116}, {"atoms": "Si2–N5", "group": "NH(Si)", "length_ang": 1.711, "bond_order": 0.78, "charge": -1.19, "hydrogen_bonds_accepted": 0, "angle_from_the_leaving_atom": 119}, {"atoms": "Si2–O9", "group": "OH₂", "length_ang": 2.677, "bond_order": 0.1, "charge": -0.79, "hydrogen_bonds_accepted": 0, "angle_from_the_leaving_atom": 81}]}, {"point": "intermediate 1", "what": "an adduct", "molecules": "Si₄H₁₄N₃OF + 3 H₂O", "free_energy_at_25_C_kJ_per_mol": {"ωB97M-V": 32.6, "PBE0-D3(BJ)": 36.5, "r²SCAN-D4": 27.4, "LC-ωPBE-D3(BJ)": 34.2, "CCSD(T)": 39.2, "ωB97M-V in C-PCM": 39.9}, "energy_without_thermal_terms_by_ωB97M-V_kJ_per_mol": -24.9, "centre": "Si2", "centre's_charge": 1.77, "centre's_neighbours": [{"atoms": "Si2–N7", "group": "NH(Si), which leaves", "length_ang": 1.732, "bond_order": 0.75, "charge": -1.18, "hydrogen_bonds_accepted": 0}, {"atoms": "Si2–F1", "group": "F", "length_ang": 1.733, "bond_order": 0.45, "charge": -0.61, "hydrogen_bonds_accepted": 0, "angle_from_the_leaving_atom": 91}, {"atoms": "Si2–N3", "group": "NH(Si)", "length_ang": 1.759, "bond_order": 0.7, "charge": -1.17, "hydrogen_bonds_accepted": 1, "angle_from_the_leaving_atom": 118}, {"atoms": "Si2–N5", "group": "NH(Si)", "length_ang": 1.733, "bond_order": 0.76, "charge": -1.18, "hydrogen_bonds_accepted": 0, "angle_from_the_leaving_atom": 122}, {"atoms": "Si2–O9", "group": "OH₂", "length_ang": 1.932, "bond_order": 0.39, "charge": -0.72, "hydrogen_bonds_accepted": 0, "angle_from_the_leaving_atom": 88}], "imaginary_modes_counted_as_real_per_cm": ["14i"]}, {"point": "saddle 2", "what": "Between the two ends of its descents, H27 moves from O9 to O10, H28 moves from O10 to O11 and H30 moves from O11 to N7.", "unstable_mode_per_cm": "607i", "that_mode_mostly_changes": ["O11–H28", "O10–H28"], "free_energy_at_25_C_kJ_per_mol": {"ωB97M-V": 68.5, "PBE0-D3(BJ)": 64.3, "r²SCAN-D4": 51.4, "LC-ωPBE-D3(BJ)": 66.9, "CCSD(T)": 80.6, "ωB97M-V in C-PCM": 76.4}, "energy_without_thermal_terms_by_ωB97M-V_kJ_per_mol": 14.1, "centre": "Si2", "centre's_charge": 1.77, "centre's_neighbours": [{"atoms": "Si2–N7", "group": "NH(Si), which leaves", "length_ang": 1.78, "bond_order": 0.66, "charge": -1.16, "hydrogen_bonds_accepted": 1}, {"atoms": "Si2–F1", "group": "F", "length_ang": 1.773, "bond_order": 0.42, "charge": -0.64, "hydrogen_bonds_accepted": 0, "angle_from_the_leaving_atom": 90}, {"atoms": "Si2–N3", "group": "NH(Si)", "length_ang": 1.745, "bond_order": 0.74, "charge": -1.17, "hydrogen_bonds_accepted": 0, "angle_from_the_leaving_atom": 119}, {"atoms": "Si2–N5", "group": "NH(Si)", "length_ang": 1.745, "bond_order": 0.74, "charge": -1.18, "hydrogen_bonds_accepted": 0, "angle_from_the_leaving_atom": 119}, {"atoms": "Si2–O9", "group": "OH", "length_ang": 1.813, "bond_order": 0.5, "charge": -0.85, "hydrogen_bonds_accepted": 1, "angle_from_the_leaving_atom": 88}], "other_changing_bonds": [{"atoms": "N7–H30", "length_ang": 1.782, "bond_order": 0.12}, {"atoms": "O9–H27", "length_ang": 1.473, "bond_order": 0.23}, {"atoms": "O10–H27", "length_ang": 1.052, "bond_order": 0.61}, {"atoms": "O10–H28", "length_ang": 1.176, "bond_order": 0.45}, {"atoms": "O11–H28", "length_ang": 1.249, "bond_order": 0.39}]}, {"point": "intermediate 2", "what": "an adduct", "molecules": "Si₄H₁₄N₃OF + 3 H₂O", "free_energy_at_25_C_kJ_per_mol": {"ωB97M-V": 12.2, "PBE0-D3(BJ)": 15.1, "r²SCAN-D4": 6.9, "LC-ωPBE-D3(BJ)": 13.3, "CCSD(T)": 17.0, "ωB97M-V in C-PCM": 20.6}, "energy_without_thermal_terms_by_ωB97M-V_kJ_per_mol": -55.4, "note": "It's the same molecule as intermediate 3, but for its conformer and any protons away from the centre, with a like group named as the one that leaves. So no saddle need be crossed between them.", "centre": "Si2", "centre's_charge": 1.79, "centre's_neighbours": [{"atoms": "Si2–N7", "group": "NH₂(Si), which leaves", "length_ang": 1.997, "bond_order": 0.43, "charge": -0.94, "hydrogen_bonds_accepted": 0}, {"atoms": "Si2–F1", "group": "F", "length_ang": 1.73, "bond_order": 0.46, "charge": -0.62, "hydrogen_bonds_accepted": 0, "angle_from_the_leaving_atom": 177}, {"atoms": "Si2–N3", "group": "NH(Si)", "length_ang": 1.746, "bond_order": 0.73, "charge": -1.17, "hydrogen_bonds_accepted": 1, "angle_from_the_leaving_atom": 91}, {"atoms": "Si2–N5", "group": "NH(Si)", "length_ang": 1.731, "bond_order": 0.76, "charge": -1.18, "hydrogen_bonds_accepted": 0, "angle_from_the_leaving_atom": 91}, {"atoms": "Si2–O9", "group": "OH", "length_ang": 1.691, "bond_order": 0.66, "charge": -0.86, "hydrogen_bonds_accepted": 1, "angle_from_the_leaving_atom": 85}]}, {"point": "saddle 3", "what": "Between the two ends of its descents, Si2–N7 breaks.", "unstable_mode_per_cm": "110i", "that_mode_mostly_changes": ["Si2–N7"], "free_energy_at_25_C_kJ_per_mol": {"ωB97M-V": 12.5, "PBE0-D3(BJ)": 17.9, "r²SCAN-D4": 8.1, "LC-ωPBE-D3(BJ)": 18.5, "CCSD(T)": 18.2, "ωB97M-V in C-PCM": 18.1}, "energy_without_thermal_terms_by_ωB97M-V_kJ_per_mol": -40.6, "centre": "Si2", "centre's_charge": 1.83, "centre's_neighbours": [{"atoms": "Si2–N7", "group": "NH₂(Si), which leaves", "length_ang": 2.488, "bond_order": 0.19, "charge": -0.98, "hydrogen_bonds_accepted": 0}, {"atoms": "Si2–F1", "group": "F", "length_ang": 1.672, "bond_order": 0.53, "charge": -0.61, "hydrogen_bonds_accepted": 0, "angle_from_the_leaving_atom": 178}, {"atoms": "Si2–N3", "group": "NH(Si)", "length_ang": 1.714, "bond_order": 0.78, "charge": -1.18, "hydrogen_bonds_accepted": 0, "angle_from_the_leaving_atom": 84}, {"atoms": "Si2–N5", "group": "NH(Si)", "length_ang": 1.715, "bond_order": 0.78, "charge": -1.18, "hydrogen_bonds_accepted": 0, "angle_from_the_leaving_atom": 84}, {"atoms": "Si2–O12", "group": "OH", "length_ang": 1.65, "bond_order": 0.73, "charge": -0.9, "hydrogen_bonds_accepted": 1, "angle_from_the_leaving_atom": 82}]}, {"point": "the products' complex", "molecules": "Si₃H₁₁N₂O₂F + SiH₅N + 2 H₂O", "free_energy_at_25_C_kJ_per_mol": {"ωB97M-V": -24.2, "PBE0-D3(BJ)": -18.7, "r²SCAN-D4": -31.5, "LC-ωPBE-D3(BJ)": -21.1, "CCSD(T)": -18.4, "ωB97M-V in C-PCM": -21.8}, "energy_without_thermal_terms_by_ωB97M-V_kJ_per_mol": -83.2, "centre": "Si2", "centre's_charge": 1.84, "centre's_neighbours": [{"atoms": "Si2–N7", "group": "NH₂(Si), which leaves", "length_ang": 3.848, "bond_order": 0, "charge": -1.0, "hydrogen_bonds_accepted": 1}, {"atoms": "Si2–F1", "group": "F", "length_ang": 1.72, "bond_order": 0.49, "charge": -0.63, "hydrogen_bonds_accepted": 0}, {"atoms": "Si2–N3", "group": "NH₂(Si)", "length_ang": 1.997, "bond_order": 0.41, "charge": -0.95, "hydrogen_bonds_accepted": 0}, {"atoms": "Si2–N5", "group": "NH(Si)", "length_ang": 1.728, "bond_order": 0.76, "charge": -1.18, "hydrogen_bonds_accepted": 0}, {"atoms": "Si2–O11", "group": "OH", "length_ang": 1.678, "bond_order": 0.7, "charge": -0.92, "hydrogen_bonds_accepted": 0}, {"atoms": "Si2–O12", "group": "OH", "length_ang": 1.671, "bond_order": 0.68, "charge": -0.89, "hydrogen_bonds_accepted": 1}]}], "barrier": {"at_25_C_kJ_per_mol": {"ωB97M-V": 68.5, "PBE0-D3(BJ)": 64.3, "r²SCAN-D4": 51.4, "LC-ωPBE-D3(BJ)": 66.9, "CCSD(T)": 80.6, "ωB97M-V in C-PCM": 76.4}, "range_over_the_methods_kJ_per_mol": 29.2, "that_range_as_percent_of_ωB97M-V's_barrier": 43, "by_ωB97M-V_it_runs": "from the separate reactants to saddle 2", "its_parts_by_ωB97M-V_kJ_per_mol": {"energy_in_a_vacuum": 42.3, "the_continuum": -28.2, "zero_point_energy": 2.0, "thermal_enthalpy": -5.4, "minus_T_times_entropy": 57.8}, "the_same_rise_by_the_structures'_B3LYP-D4_kJ_per_mol": 76.3}, "rates": [{"celsius": 25, "barrier_by_ωB97M-V_kJ_per_mol": 68.5, "log10_of_the_rate_per_second_in_pure_water": {"ωB97M-V": 0.8, "PBE0-D3(BJ)": 1.5, "r²SCAN-D4": 3.8, "LC-ωPBE-D3(BJ)": 1.1, "CCSD(T)": -1.3, "ωB97M-V in C-PCM": -0.6}}, {"celsius": 80, "barrier_by_ωB97M-V_kJ_per_mol": 79.2, "log10_of_the_rate_per_second_in_pure_water": {"ωB97M-V": 1.1, "PBE0-D3(BJ)": 1.8, "r²SCAN-D4": 3.7, "LC-ωPBE-D3(BJ)": 1.4, "CCSD(T)": -0.6, "ωB97M-V in C-PCM": 0.0}}, {"celsius": 160, "barrier_by_ωB97M-V_kJ_per_mol": 94.9, "log10_of_the_rate_per_second_in_pure_water": {"ωB97M-V": 1.5, "PBE0-D3(BJ)": 2.0, "r²SCAN-D4": 3.6, "LC-ωPBE-D3(BJ)": 1.7, "CCSD(T)": 0.0, "ωB97M-V in C-PCM": 0.6}}], "another_path": {"mechanism": "associative: the centre takes a new group, and the bond breaks afterwards", "points": ["the reactants' complex", "saddle 1", "intermediate 1", {"point": "saddle 4", "what": "Between the two ends of its descents, H26 moves from O9 to O11, H29 moves from O11 to O12 and H31 moves from O12 to N5.", "unstable_mode_per_cm": "631i", "that_mode_mostly_changes": ["O11–H29", "O12–H29"], "free_energy_at_25_C_kJ_per_mol": {"ωB97M-V": 70.5, "PBE0-D3(BJ)": 66.4, "r²SCAN-D4": 53.2, "LC-ωPBE-D3(BJ)": 67.7, "CCSD(T)": 82.0, "ωB97M-V in C-PCM": 83.6}, "energy_without_thermal_terms_by_ωB97M-V_kJ_per_mol": 17.1, "centre": "Si2", "centre's_charge": 1.76, "centre's_neighbours": [{"atoms": "Si2–N7", "group": "NH(Si), which leaves", "length_ang": 1.743, "bond_order": 0.74, "charge": -1.18, "hydrogen_bonds_accepted": 0}, {"atoms": "Si2–F1", "group": "F", "length_ang": 1.778, "bond_order": 0.41, "charge": -0.62, "hydrogen_bonds_accepted": 0, "angle_from_the_leaving_atom": 88}, {"atoms": "Si2–N3", "group": "NH(Si)", "length_ang": 1.741, "bond_order": 0.75, "charge": -1.17, "hydrogen_bonds_accepted": 0, "angle_from_the_leaving_atom": 122}, {"atoms": "Si2–N5", "group": "NH(Si)", "length_ang": 1.784, "bond_order": 0.66, "charge": -1.14, "hydrogen_bonds_accepted": 1, "angle_from_the_leaving_atom": 117}, {"atoms": "Si2–O9", "group": "OH", "length_ang": 1.815, "bond_order": 0.51, "charge": -0.83, "hydrogen_bonds_accepted": 2, "angle_from_the_leaving_atom": 93}], "other_changing_bonds": [{"atoms": "N5–H31", "length_ang": 1.669, "bond_order": 0.17}, {"atoms": "O9–H26", "length_ang": 1.559, "bond_order": 0.18}, {"atoms": "O11–H26", "length_ang": 1.027, "bond_order": 0.66}, {"atoms": "O11–H29", "length_ang": 1.234, "bond_order": 0.4}, {"atoms": "O12–H29", "length_ang": 1.188, "bond_order": 0.44}, {"atoms": "O12–H31", "length_ang": 1.032, "bond_order": 0.66}]}, {"point": "intermediate 3", "what": "an adduct", "molecules": "Si₄H₁₄N₃OF + 3 H₂O", "free_energy_at_25_C_kJ_per_mol": {"ωB97M-V": 11.5, "PBE0-D3(BJ)": 14.4, "r²SCAN-D4": 6.2, "LC-ωPBE-D3(BJ)": 12.5, "CCSD(T)": 16.3, "ωB97M-V in C-PCM": 19.7}, "energy_without_thermal_terms_by_ωB97M-V_kJ_per_mol": -55.5, "note": "It's the same molecule as intermediate 2, but for its conformer and any protons away from the centre, with a like group named as the one that leaves. So no saddle need be crossed between them.", "centre": "Si2", "centre's_charge": 1.79, "centre's_neighbours": [{"atoms": "Si2–N7", "group": "NH(Si), which leaves", "length_ang": 1.731, "bond_order": 0.76, "charge": -1.18, "hydrogen_bonds_accepted": 0}, {"atoms": "Si2–F1", "group": "F", "length_ang": 1.729, "bond_order": 0.46, "charge": -0.62, "hydrogen_bonds_accepted": 0, "angle_from_the_leaving_atom": 91}, {"atoms": "Si2–N3", "group": "NH₂(Si)", "length_ang": 1.998, "bond_order": 0.43, "charge": -0.94, "hydrogen_bonds_accepted": 0, "angle_from_the_leaving_atom": 91}, {"atoms": "Si2–N5", "group": "NH(Si)", "length_ang": 1.745, "bond_order": 0.73, "charge": -1.17, "hydrogen_bonds_accepted": 1, "angle_from_the_leaving_atom": 122}, {"atoms": "Si2–O11", "group": "OH", "length_ang": 1.691, "bond_order": 0.66, "charge": -0.87, "hydrogen_bonds_accepted": 1, "angle_from_the_leaving_atom": 119}]}, "intermediate 2", "saddle 3", "the products' complex"], "barrier_at_25_C_kJ_per_mol": {"ωB97M-V": 70.5, "PBE0-D3(BJ)": 66.4, "r²SCAN-D4": 53.2, "LC-ωPBE-D3(BJ)": 67.7, "CCSD(T)": 82.0, "ωB97M-V in C-PCM": 83.6}}, "net_reaction": {"about": "That bond's reaction with the neutral reagent, between separate molecules in the continuum with no explicit water, each at 1 mol/L but for water, which is pure. Against eight measured equilibria, ωB97M-V's net reactions are 28 kJ/mol (109%) too favourable for the four in which HF replaces a borate's OH, and 6 (47%) off on average for the rest.", "smiles": "F[Si](N[SiH3])(N[SiH3])N[SiH3] + O >> N[SiH3] + O[Si](F)(N[SiH3])N[SiH3]", "free_energy_at_25_C_kJ_per_mol": {"ωB97M-V": -34.7, "PBE0-D3(BJ)": -30.3, "r²SCAN-D4": -37.9, "LC-ωPBE-D3(BJ)": -27.7, "CCSD(T)": -34.3, "ωB97M-V in C-PCM": -39.2}, "energy_without_thermal_terms_by_ωB97M-V_kJ_per_mol": -17.3}, "other_saddles_or_held_points": {"about": "These are the structures' own B3LYP-D4 energies, with no thermal terms, above the reactants' complex. None is on the paths above.", "list": [{"between": ["intermediate 2", "an adduct"], "is_a_saddle": true, "energy_kJ_per_mol": 34.7, "changing_bonds_ang": ["N–H 1.44", "O–H 1.12"]}, {"between": ["intermediate 1", "an adduct"], "is_a_saddle": true, "energy_kJ_per_mol": 41.0, "changing_bonds_ang": ["O–H 1.47", "O–H 1.05", "O–H 1.18", "O–H 1.25"]}]}, "starts_in_the_search": 10696, "series": ["SiF–NHSiH₃, with F or NHSiH₃ on the centre, in which what changes is the number of NHSiH₃ groups on the centre", "Si(NHSiH₃)₂F–NHSiH₃ with each etchant"], "structures_ang": {"the separate cluster": ["F 2.335 0.497 1.567", "Si 1.005 0.212 0.675", "N 0.763 -1.472 0.594", "Si -0.725 -2.318 0.884", "N 1.253 0.856 -0.883", "Si 0.947 0.055 -2.392", "N -0.323 0.971 1.425", "Si -1.495 1.994 0.653", "H 1.566 -2.056 0.354", "H -1.124 -2.294 2.315", "H -0.524 -3.727 0.468", "H -1.836 -1.725 0.099", "H 1.613 1.810 -0.951", "H 1.922 -1.033 -2.667", "H 1.054 1.072 -3.465", "H -0.410 -0.544 -2.410", "H -0.460 0.817 2.426", "H -0.924 3.302 0.241", "H -2.584 2.236 1.629", "H -2.053 1.347 -0.560"], "the reactants' complex": ["F -1.061 0.991 2.668", "Si -0.550 0.208 1.332", "N -1.624 0.630 0.082", "Si -2.220 2.197 -0.355", "N 1.070 0.722 1.195", "Si 2.020 1.716 2.244", "N -0.570 -1.490 1.565", "Si 0.702 -2.378 2.372", "O -1.791 -0.790 -2.694", "O 0.030 -2.316 -1.278", "O 0.219 0.970 -3.320", "O 1.877 -0.316 -1.542", "H -1.798 -0.097 -0.617", "H -1.908 3.127 0.756", "H -1.592 2.715 -1.599", "H -3.688 2.163 -0.578", "H 1.521 0.455 0.310", "H 1.884 1.274 3.654", "H 3.438 1.598 1.824", "H 1.635 3.153 2.191", "H -1.492 -1.932 1.603", "H 0.163 -3.721 2.692", "H 1.141 -1.715 3.625", "H 1.882 -2.517 1.486", "H -0.675 -1.874 -1.810", "H -1.130 -0.125 -3.011", "H -2.189 -1.167 -3.493", "H -0.232 -2.153 -0.349", "H -0.003 1.838 -2.950", "H 0.889 0.590 -2.700", "H 2.742 -0.633 -1.844", "H 1.307 -1.124 -1.459"], "saddle 1": ["F 0.599 -1.518 1.607", "Si -0.419 -0.641 0.652", "N -0.138 0.954 1.264", "Si 0.111 1.331 2.950", "N -1.928 -1.331 1.066", "Si -2.222 -2.861 1.817", "N 0.246 -0.987 -0.882", "Si 1.716 -1.825 -1.242", "O -2.061 0.821 -0.875", "O -0.733 2.106 -2.882", "O 1.949 1.714 -2.597", "O 2.373 1.795 0.099", "H -0.683 1.666 0.774", "H 0.028 2.803 3.095", "H 1.450 0.863 3.379", "H -0.900 0.698 3.839", "H -2.753 -0.761 0.885", "H -1.374 -3.913 1.202", "H -3.654 -3.203 1.627", "H -1.937 -2.864 3.278", "H -0.264 -0.629 -1.687", "H 2.891 -1.210 -0.572", "H 1.913 -1.773 -2.711", "H 1.672 -3.250 -0.819", "H -2.712 0.251 -1.312", "H -1.596 1.287 -1.617", "H -0.975 1.739 -3.745", "H 0.246 1.962 -2.806", "H 2.143 1.752 -1.625", "H 2.465 2.435 -2.987", "H 3.025 1.116 0.333", "H 1.525 1.472 0.492"], "intermediate 1": ["F 1.386 -1.443 0.052", "Si -0.049 -0.483 0.207", "N 0.908 0.988 0.089", "Si 2.632 1.050 0.284", "N -0.382 -1.160 1.768", "Si 0.552 -2.351 2.592", "N -0.697 -1.161 -1.250", "Si 0.121 -2.218 -2.336", "O -1.661 0.570 0.371", "O -1.767 2.111 2.527", "O 0.410 1.908 -2.600", "O -2.179 2.060 -1.736", "H 0.438 1.844 0.384", "H 3.133 0.397 1.521", "H 3.338 0.447 -0.873", "H 3.005 2.488 0.352", "H -1.242 -0.882 2.236", "H 1.936 -1.908 2.903", "H -0.135 -2.625 3.884", "H 0.660 -3.641 1.860", "H -1.636 -0.889 -1.531", "H 1.383 -1.645 -2.877", "H 0.459 -3.543 -1.750", "H -0.793 -2.457 -3.485", "H -1.722 1.152 1.183", "H -1.899 1.140 -0.426", "H -0.915 2.068 2.992", "H -2.417 1.798 3.177", "H 0.566 1.207 -3.251", "H 0.663 1.508 -1.730", "H -2.799 1.634 -2.348", "H -1.298 2.033 -2.190"], "saddle 2": ["F 0.365 -0.988 1.769", "Si -0.627 -0.526 0.374", "N -0.462 1.133 0.892", "Si 0.369 1.703 2.282", "N -1.894 -1.555 0.991", "Si -1.843 -2.486 2.437", "N 0.605 -1.213 -0.713", "Si 0.177 -2.164 -2.106", "O -1.577 -0.071 -1.101", "O -0.533 1.701 -2.554", "O 1.701 1.022 -1.939", "O 2.878 2.700 -0.201", "H -0.895 1.844 0.307", "H 0.192 3.183 2.325", "H 1.840 1.454 2.257", "H -0.136 1.163 3.571", "H -2.730 -1.669 0.423", "H -0.784 -3.531 2.459", "H -3.151 -3.194 2.545", "H -1.682 -1.676 3.673", "H 1.378 -1.627 -0.190", "H -1.038 -2.997 -1.916", "H 1.317 -3.078 -2.384", "H -0.030 -1.324 -3.311", "H -0.764 2.582 -2.213", "H -2.517 0.099 -0.945", "H -1.048 0.998 -1.966", "H 0.588 1.472 -2.285", "H 2.139 1.637 -1.288", "H 1.425 0.200 -1.425", "H 3.792 2.917 -0.445", "H 2.946 2.290 0.677"], "intermediate 2": ["F -1.001 -2.164 -0.091", "Si -0.195 -0.678 -0.457", "N -1.558 0.230 0.148", "Si -3.147 -0.439 0.378", "N -0.067 -1.137 -2.121", "Si -0.609 -2.623 -2.818", "N 0.819 1.008 -0.801", "Si 2.612 0.876 -0.944", "O 1.064 -1.060 0.604", "O 0.325 3.113 1.173", "O -0.810 1.221 2.842", "O 1.722 0.094 3.009", "H -1.571 1.229 -0.060", "H -3.203 -1.341 1.554", "H -3.666 -1.179 -0.800", "H -4.056 0.709 0.632", "H 0.341 -0.488 -2.790", "H -0.260 -2.568 -4.263", "H -2.076 -2.833 -2.715", "H 0.054 -3.819 -2.236", "H 0.626 1.702 -0.048", "H 3.181 0.938 0.414", "H 3.069 2.040 -1.739", "H 2.957 -0.374 -1.645", "H 1.022 -1.971 0.931", "H 0.430 1.451 -1.642", "H -0.088 2.548 1.869", "H 1.155 3.425 1.564", "H 0.066 0.817 3.045", "H -1.093 0.763 2.021", "H 2.390 0.785 2.881", "H 1.566 -0.276 2.108"], "saddle 3": ["F 2.065 -0.900 -1.601", "Si 0.869 -0.210 -0.660", "N 1.824 1.098 -0.097", "Si 3.454 1.455 -0.563", "N -0.278 -0.087 -1.928", "Si -0.008 -0.450 -3.599", "N -0.918 0.872 0.691", "Si -1.466 2.493 0.284", "O -2.288 -1.660 2.938", "O -1.939 -2.539 0.353", "O 0.342 -0.920 3.013", "O 0.608 -1.455 0.391", "H 1.425 1.748 0.574", "H 3.592 1.674 -2.025", "H 3.840 2.704 0.141", "H 4.414 0.387 -0.182", "H -1.218 0.234 -1.712", "H 0.288 -1.885 -3.845", "H -1.257 -0.102 -4.324", "H 1.110 0.339 -4.176", "H -0.540 0.802 1.640", "H -2.541 2.985 1.184", "H -1.977 2.460 -1.104", "H -0.299 3.398 0.389", "H -2.262 -2.022 2.017", "H -2.573 -2.399 3.496", "H 0.590 -1.260 1.366", "H -2.455 -2.042 -0.299", "H 0.870 -1.471 3.611", "H -1.661 0.169 0.636", "H -1.020 -2.190 0.267", "H -0.594 -1.226 3.123"], "the products' complex": ["F 0.779 1.714 0.983", "Si -0.338 0.413 0.848", "N -1.684 -1.049 0.655", "Si -2.519 -1.114 -0.936", "N 0.390 -0.394 2.191", "Si 1.776 0.136 3.075", "N 1.339 2.001 -2.229", "Si 0.032 3.106 -2.568", "O -0.245 -3.618 0.744", "O 1.359 -2.353 -1.090", "O -1.657 1.431 1.045", "O 0.123 0.039 -0.714", "H -2.364 -0.963 1.419", "H -3.833 -1.762 -0.708", "H -1.709 -1.946 -1.844", "H -2.726 0.247 -1.462", "H 0.010 -1.289 2.492", "H 1.572 1.426 3.782", "H 2.994 0.278 2.233", "H 2.056 -0.905 4.101", "H 1.747 1.533 -3.042", "H -1.019 2.345 -3.284", "H 0.414 4.278 -3.401", "H -0.486 3.600 -1.271", "H 0.237 -3.721 1.577", "H 0.414 -3.238 0.112", "H 0.951 -1.457 -0.979", "H 2.105 2.377 -1.666", "H 0.634 0.738 -1.216", "H -1.412 2.360 1.159", "H -1.219 -1.967 0.802", "H 2.280 -2.247 -0.808"], "saddle 4": ["F 1.213 -1.427 -0.686", "Si 0.411 -0.237 0.363", "N 0.648 -1.326 1.701", "Si 1.521 -2.810 1.694", "N -1.035 -0.396 -0.669", "Si -1.278 -1.752 -1.737", "N 1.624 0.916 -0.125", "Si 2.888 0.668 -1.265", "O -0.470 0.981 1.380", "O -2.907 0.188 2.368", "O -1.239 3.082 0.099", "O -1.151 1.924 -2.015", "H 0.248 -1.053 2.597", "H 0.923 -3.869 0.839", "H 1.518 -3.324 3.092", "H 2.942 -2.666 1.281", "H -1.897 -0.138 -0.182", "H -1.071 -3.081 -1.109", "H -2.698 -1.689 -2.180", "H -0.425 -1.650 -2.944", "H 1.542 1.859 0.248", "H 3.876 -0.369 -0.865", "H 3.629 1.956 -1.381", "H 2.413 0.317 -2.631", "H 0.038 1.263 2.155", "H -0.959 2.290 0.689", "H -2.030 0.488 2.023", "H -3.535 0.849 2.044", "H -1.220 2.585 -1.030", "H -2.152 3.310 0.342", "H -1.046 0.978 -1.617", "H -0.321 2.132 -2.478"], "intermediate 3": ["F 0.094 -0.565 -2.323", "Si -0.152 -0.562 -0.611", "N -0.505 -0.474 1.353", "Si -2.208 -0.187 1.869", "N 1.537 -0.206 -0.352", "Si 2.775 -0.431 -1.554", "N -0.753 -2.183 -0.677", "Si -0.967 -3.142 -2.100", "O -0.998 3.324 0.129", "O 1.095 1.527 2.764", "O -1.242 0.725 -0.732", "O 1.700 2.683 0.328", "H -0.147 -1.336 1.782", "H -2.339 -0.720 3.245", "H -2.444 1.268 1.869", "H -3.123 -0.908 0.965", "H 1.643 1.776 -0.044", "H 4.077 -0.276 -0.853", "H 2.701 0.593 -2.624", "H 2.758 -1.772 -2.192", "H -1.011 -2.656 0.186", "H 0.299 -3.431 -2.821", "H -1.909 -2.537 -3.077", "H -1.544 -4.440 -1.658", "H -1.151 2.377 -0.103", "H -1.366 3.422 1.021", "H 0.534 2.132 3.273", "H 1.885 -0.300 0.602", "H 0.788 3.039 0.219", "H -1.479 0.937 -1.647", "H 0.074 0.275 1.791", "H 1.379 2.048 1.974"]}, "run_times": ["search by a learned potential (OrbMol-v2) plus a model of solvation (32 atoms): 753 s on 32 vCPUs (Intel Xeon).", "convergence of saddles, with the descents to their ends, by B3LYP-D4 in C-PCM water, in PySCF, 6 runs (32 atoms): 736 to 1,240 s each on 16 vCPUs (AMD EPYC).", "relaxation of the lowest candidates by B3LYP-D4 in C-PCM water, in PySCF, 5 runs (32 atoms): 540 to 806 s each on 16 vCPUs (AMD EPYC).", "vibrations by B3LYP-D4 in C-PCM water, in PySCF, 9 runs (32 atoms): 769 to 1,118 s each on 32 vCPUs (AMD EPYC, Intel Xeon).", "def2-TZVPD single points in PySCF, in four functionals in SMD water, and in ωB97M-V also in C-PCM and a vacuum, 11 runs (32 atoms): 667 to 1,127 s each on 8 vCPUs (AMD EPYC, Intel Xeon).", "search by a learned potential (OrbMol-v2) plus a model of solvation, 4 runs (12 to 20 atoms): 147 to 287 s each on 16 vCPUs (AMD EPYC, Intel Xeon).", "relaxation of the lowest candidates by B3LYP-D4 in C-PCM water, in PySCF (20 atoms): 279 s on 8 vCPUs (AMD EPYC).", "vibrations by B3LYP-D4 in C-PCM water, in PySCF, 2 runs (16 to 20 atoms): 175 to 279 s each on 16 vCPUs (AMD EPYC).", "relaxation of the lowest candidates by B3LYP-D4 in C-PCM water, in PySCF, 4 runs (3 to 16 atoms): 17 to 262 s each on 4 vCPUs (AMD EPYC, Intel Xeon).", "vibrations by B3LYP-D4 in C-PCM water, in PySCF, 3 runs (3 to 12 atoms): 7 to 235 s each on 4 vCPUs (AMD EPYC, Intel Xeon).", "search by a learned potential (OrbMol-v2) plus a model of solvation, 2 runs (3 to 7 atoms): 10 to 22 s each on 4 vCPUs (AMD EPYC).", "def2-TZVPD single points in PySCF, in four functionals in SMD water, and in ωB97M-V also in C-PCM and a vacuum, 5 runs (3 to 20 atoms): 18 to 386 s each on 4 vCPUs (AMD EPYC)."]}